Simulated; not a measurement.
{"formula": "Al4CON2", "space_group": "I-42m", "property": "Seebeck coefficient against doping and temperature", "of": {"carriers": "electrons"}, "method": {"name": "Boltzmann equation at a constant relaxation time, on r²SCAN's bands with spin–orbit coupling", "program": "The DFT code and BoltzTraP2 26.3.1", "known_error": "In our only tests with gaps over 1 eV in r²SCAN, on three oxides and TiCoSb, whose gaps reach 2.2 eV, it fell short of all 14 measured coefficients, typically by a third."}, "notes": ["BoltzTraP2 interpolated the bands from 172 k-points that symmetry leaves distinct, and misses further points near the edges by about 1 meV.", "Each mass is that of one parabolic band with as many electrons and the same conductivity or Seebeck coefficient.", "The values without an axis are for grains of all orientations side by side.", "While one sign of carrier conducts, the coefficient depends on how the relaxation time changes with energy, and not on its length. The second set of values has scattering in proportion to the density of states, which in doped crystals missed measurements by more, nearly always falling short, and sometimes had the wrong sign.", "Doping only moves the Fermi level in the static crystal's bands, which is crude at 10²¹ per cm³. Phonon drag and polarons are left out, and whether the crystal can be so doped or so heated isn't calculated.", "The remaining notes are on the crystal's structure and ground state.", "The gap in r²SCAN is typically 20 to 30% too narrow, by our tests."], "caution": "Some of these results are doubtful; see the notes after them.", "structure": {"cell": {"a": 4.391, "c": 8.96}, "sites": [["Al", "8i", 0.2441, 0.2441, 0.1277], ["C", "2a", 0, 0, 0], ["O", "2b", 0, 0, 0.5], ["N", "4d", 0, 0.5, 0.25]], "relaxed_in": "r²SCAN", "starting_structure": "a calculated one from the Alexandria database"}, "values": {"net_doping_per_cm3": [1e+18, 1e+19, 1e+20, 1e+21], "seebeck_coefficient_microvolt_per_K": {"300 K": [-379, -190, -57, null], "600 K": [-469, -274, -108, null], "900 K": [-525, -329, -151, null]}, "seebeck_coefficient_with_scattering_by_density_of_states_microvolt_per_K": {"300 K": [-330, -149, -36, null], "600 K": [-420, -228, -72, null], "900 K": [-471, -276, -102, null]}, "seebeck_coefficient_by_axis_microvolt_per_K": {"a": {"300 K": [-379, -191, -58, null], "600 K": [-470, -276, -109, null], "900 K": [-527, -331, -155, null]}, "c": {"300 K": [-378, -190, -56, null], "600 K": [-467, -272, -105, null], "900 K": [-520, -324, -145, null]}}, "conductivity_over_relaxation_time_1e18_per_ohm_m_s": {"300 K": [0.068, 0.67, 6.4, null], "600 K": [0.066, 0.66, 6.3, null], "900 K": [0.064, 0.64, 6.2, null]}, "conductivity_over_relaxation_time_by_axis_1e18_per_ohm_m_s": {"a": {"300 K": [0.064, 0.64, 6.1, null], "600 K": [0.063, 0.63, 6.1, null], "900 K": [0.062, 0.62, 6.0, null]}, "c": {"300 K": [0.075, 0.75, 7.0, null], "600 K": [0.073, 0.72, 6.8, null], "900 K": [0.07, 0.69, 6.6, null]}}, "fermi_level_above_the_conduction_band_bottom_eV": {"300 K": [-0.05, 0.02, 0.18, null], "600 K": [-0.15, -0.03, 0.17, null], "900 K": [-0.28, -0.09, 0.15, null]}, "conductivity_mass_in_electron_masses": {"300 K": [0.42, 0.42, 0.44, null], "600 K": [0.43, 0.43, 0.44, null], "900 K": [0.44, 0.44, 0.45, null]}, "seebeck_mass_in_electron_masses": {"300 K": [0.41, 0.41, 0.42, null], "600 K": [0.41, 0.41, 0.42, null], "900 K": [0.43, 0.43, 0.44, null]}, "highest_power_factor_over_relaxation_time_1e10_W_per_m_K2_s": {"300 K": 2.7, "600 K": 8.8, "900 K": 20}, "doping_at_that_power_factor_per_cm3": {"300 K": 2e+19, "600 K": 5e+20, "900 K": 6e+20}, "seebeck_coefficient_at_that_power_factor_microvolt_per_K": {"300 K": -133, "600 K": -54, "900 K": -78}, "with_a_coefficient_of_at_least_100_microvolt_per_K": {"highest_power_factor_over_relaxation_time_1e10_W_per_m_K2_s": {"600 K": 7.5, "900 K": 16}, "doping_at_that_power_factor_per_cm3": {"600 K": 7e+19, "900 K": 3e+20}, "seebeck_coefficient_at_that_power_factor_microvolt_per_K": {"600 K": -131, "900 K": -101}}, "gap_of_these_bands_eV": 2.48}, "ground_state": {"method": "r²SCAN", "program": "dft", "energy_above_hull_meV_per_atom": 72, "magnetic_order": "none"}, "notes_on_the_results": {"notes": ["The bands have a gap of 2.48 eV, against a gap of 2.48 eV without spin–orbit coupling.", "Within 0.3 eV of their bottom, the conduction bands have minima at the zone-boundary point k = (0, 0, 1) (one valley). Here k is in the reciprocal axes of the conventional cell. Valleys with a barrier of under 15 meV between them count as one.", "A null Seebeck coefficient at one doping is where the Fermi level would lie over 0.5 eV beyond the gap, which wasn't calculated.", "The highest power factor is sought among the dopings of 10¹⁷ to 10²¹ per cm³ that give the coefficient the carriers' own sign, and leave the Fermi level within 0.5 eV of the gap. At 600 and 900 K it is still rising at one of those limits. At 600 and 900 K its coefficient is under 100 μV/K in size, so the carriers' own conduction of heat would leave a poor thermoelectric."]}, "run_times": {"this_property": ["r²SCAN+SOC single point with band energies, 3 runs (8 atoms, 128 k-points): from 6 s (bands at 50 k-points) to 9 s (bands at 112 k-points) on 16 vCPUs (AMD EPYC), summing to 23 s.", "BoltzTraP2, band interpolation and Boltzmann transport (8 atoms, 10 bands, 172 irreducible k-points): 9 s on 4 vCPUs (AMD EPYC).", "BoltzTraP2, band interpolation and search for valleys (8 atoms, 10 bands, 172 irreducible k-points): 3 s on 4 vCPUs (AMD EPYC).", "Together these used 6.9 vCPU-minutes."]}}